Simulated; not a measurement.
{"formula": "Au2Al", "space_group": "Pnma", "property": "shifts of the vibrations at Γ with pressure", "method": {"name": "harmonic modes at Γ, from force constants by perturbation theory in r²SCAN, in cells with 2% less and more volume, with the shape and atoms relaxed", "program": "The DFT code, with our own scripts for the modes and their slopes", "known_error": "In our only test on a metal, Sb, the slope was nearly twice the measured one, while in 14 insulators without moments, half of 62 measured slopes, all under 10 cm⁻¹ per GPa, were met within 0.4."}, "notes": ["A Grüneisen parameter is −d ln ν/d ln V, and a slope is that times the frequency over the bulk modulus, both at zero pressure and 0 K.", "Under 50 cm⁻¹ neither a Grüneisen parameter nor a slope counts as a value, since a small error in the forces can change them much.", "In our tests, two codes' Grüneisen parameters differed by up to 0.15 for lines above 170 cm⁻¹, and mostly by up to 0.4 for those from 90 to 150, and none under 90 was compared. For a line near 90 cm⁻¹ that pressure softens fast, they were −5.9 and −4.4.", "In our tests on 20 non-magnetic metals in r²SCAN, 1.5 times the k-points along each axis changed the highest line's Grüneisen parameter by 3% or less in 18, and by 10 and 14% in the other two.", "The k-points can move a metal's low modes far: in our tests a denser mesh raised one by half in one metal, and made a large imaginary one real in another.", "The values leave out spin–orbit coupling."], "caution": "Some of these results are doubtful; see the notes after them.", "structure": {"cell": {"a": 6.801, "b": 3.245, "c": 8.959}, "sites": [["Au", "4c", 0.0851, 0.25, 0.1153], ["Au", "4c", 0.1491, 0.25, 0.4231], ["Al", "4c", 0.1333, 0.25, 0.7222]], "relaxed_in": "r²SCAN", "starting_structure": "a calculated one from the Materials Project"}, "values": {"highest_mode_slope_cm-1_per_GPa": 3.7, "highest_mode_gruneisen_parameter": 1.61, "least_gruneisen_parameter_of_modes_from_50_cm-1": 1.5, "modes": [{"frequency_cm-1": 37, "symmetry": "B1u", "allowed_in": "infrared", "gruneisen_parameter": null, "slope_cm-1_per_GPa": null, "kinetic_energy_and_motion": "Au 100%"}, {"frequency_cm-1": 39, "symmetry": "Au", "allowed_in": "neither Raman nor infrared", "gruneisen_parameter": null, "slope_cm-1_per_GPa": null, "kinetic_energy_and_motion": "Au 100%"}, {"frequency_cm-1": 45, "symmetry": "Ag", "allowed_in": "Raman", "gruneisen_parameter": null, "slope_cm-1_per_GPa": null, "kinetic_energy_and_motion": "Au 96%"}, {"frequency_cm-1": 48, "symmetry": "B2u", "allowed_in": "infrared", "gruneisen_parameter": null, "slope_cm-1_per_GPa": null, "kinetic_energy_and_motion": "Au 99%"}, {"frequency_cm-1": 50, "symmetry": "B1g", "allowed_in": "Raman", "gruneisen_parameter": null, "slope_cm-1_per_GPa": null, "kinetic_energy_and_motion": "Au 97%"}, {"frequency_cm-1": 54, "symmetry": "B3u", "allowed_in": "infrared", "gruneisen_parameter": 2.9, "slope_cm-1_per_GPa": 1.2, "kinetic_energy_and_motion": "Au 99%"}, {"frequency_cm-1": 57, "symmetry": "B3g", "allowed_in": "Raman", "gruneisen_parameter": 3.9, "slope_cm-1_per_GPa": 1.6, "kinetic_energy_and_motion": "Au 100%"}, {"frequency_cm-1": 58, "symmetry": "Au", "allowed_in": "neither Raman nor infrared", "gruneisen_parameter": 4.2, "slope_cm-1_per_GPa": 1.8, "kinetic_energy_and_motion": "Au 99%"}, {"frequency_cm-1": 65, "symmetry": "B1g", "allowed_in": "Raman", "gruneisen_parameter": 3.4, "slope_cm-1_per_GPa": 1.6, "kinetic_energy_and_motion": "Au 94%"}, {"frequency_cm-1": 70, "symmetry": "Ag", "allowed_in": "Raman", "gruneisen_parameter": 4.0, "slope_cm-1_per_GPa": 2.1, "kinetic_energy_and_motion": "Au 96%"}, {"frequency_cm-1": 74, "symmetry": "B2g", "allowed_in": "Raman", "gruneisen_parameter": 3.9, "slope_cm-1_per_GPa": 2.1, "kinetic_energy_and_motion": "Au 99%"}, {"frequency_cm-1": 77, "symmetry": "B3g", "allowed_in": "Raman", "gruneisen_parameter": 3.7, "slope_cm-1_per_GPa": 2.1, "kinetic_energy_and_motion": "Au 100%"}, {"frequency_cm-1": 83, "symmetry": "B3u", "allowed_in": "infrared", "gruneisen_parameter": 2.5, "slope_cm-1_per_GPa": 1.5, "kinetic_energy_and_motion": "Au 92%"}, {"frequency_cm-1": 91, "symmetry": "B1u", "allowed_in": "infrared", "gruneisen_parameter": 1.6, "slope_cm-1_per_GPa": 1.1, "kinetic_energy_and_motion": "Au 94%"}, {"frequency_cm-1": 92, "symmetry": "Ag", "allowed_in": "Raman", "gruneisen_parameter": 2.1, "slope_cm-1_per_GPa": 1.4, "kinetic_energy_and_motion": "Au 85%"}, {"frequency_cm-1": 92, "symmetry": "B2g", "allowed_in": "Raman", "gruneisen_parameter": 3.4, "slope_cm-1_per_GPa": 2.3, "kinetic_energy_and_motion": "Au 100%"}, {"frequency_cm-1": 102, "symmetry": "B2g", "allowed_in": "Raman", "gruneisen_parameter": 1.9, "slope_cm-1_per_GPa": 1.4, "kinetic_energy_and_motion": "Au 99%"}, {"frequency_cm-1": 123, "symmetry": "B3u", "allowed_in": "infrared", "gruneisen_parameter": 2.1, "slope_cm-1_per_GPa": 1.9, "kinetic_energy_and_motion": "Au 97%"}, {"frequency_cm-1": 127, "symmetry": "B1u", "allowed_in": "infrared", "gruneisen_parameter": 2.7, "slope_cm-1_per_GPa": 2.5, "kinetic_energy_and_motion": "Au 95%"}, {"frequency_cm-1": 137, "symmetry": "B2g", "allowed_in": "Raman", "gruneisen_parameter": 2.3, "slope_cm-1_per_GPa": 2.3, "kinetic_energy_and_motion": "Au 96%"}, {"frequency_cm-1": 150, "symmetry": "Ag", "allowed_in": "Raman", "gruneisen_parameter": 2.5, "slope_cm-1_per_GPa": 2.8, "kinetic_energy_and_motion": "Au 97%"}, {"frequency_cm-1": 169, "symmetry": "B3u", "allowed_in": "infrared", "gruneisen_parameter": 3.6, "slope_cm-1_per_GPa": 4.4, "kinetic_energy_and_motion": "Al 89%"}, {"frequency_cm-1": 180, "symmetry": "Ag", "allowed_in": "Raman", "gruneisen_parameter": 3.24, "slope_cm-1_per_GPa": 4.3, "kinetic_energy_and_motion": "Al 83%, Au 17%"}, {"frequency_cm-1": 188, "symmetry": "Au", "allowed_in": "neither Raman nor infrared", "gruneisen_parameter": 2.98, "slope_cm-1_per_GPa": 4.1, "kinetic_energy_and_motion": "Al 99%"}, {"frequency_cm-1": 188, "symmetry": "B3g", "allowed_in": "Raman", "gruneisen_parameter": 2.93, "slope_cm-1_per_GPa": 4.0, "kinetic_energy_and_motion": "Al 100%"}, {"frequency_cm-1": 189, "symmetry": "B2u", "allowed_in": "infrared", "gruneisen_parameter": 3.04, "slope_cm-1_per_GPa": 4.2, "kinetic_energy_and_motion": "Al 92%"}, {"frequency_cm-1": 195, "symmetry": "B1g", "allowed_in": "Raman", "gruneisen_parameter": 2.92, "slope_cm-1_per_GPa": 4.2, "kinetic_energy_and_motion": "Al 91%"}, {"frequency_cm-1": 205, "symmetry": "B1u", "allowed_in": "infrared", "gruneisen_parameter": 2.4, "slope_cm-1_per_GPa": 3.6, "kinetic_energy_and_motion": "Al 86%"}, {"frequency_cm-1": 236, "symmetry": "B2g", "allowed_in": "Raman", "gruneisen_parameter": 2.14, "slope_cm-1_per_GPa": 3.7, "kinetic_energy_and_motion": "Al 98%"}, {"frequency_cm-1": 257, "symmetry": "Ag", "allowed_in": "Raman", "gruneisen_parameter": 1.65, "slope_cm-1_per_GPa": 3.1, "kinetic_energy_and_motion": "Al 91%"}, {"frequency_cm-1": 263, "symmetry": "B3u", "allowed_in": "infrared", "gruneisen_parameter": 1.5, "slope_cm-1_per_GPa": 2.9, "kinetic_energy_and_motion": "Al 92%"}, {"frequency_cm-1": 302, "symmetry": "B1u", "allowed_in": "infrared", "gruneisen_parameter": 1.67, "slope_cm-1_per_GPa": 3.7, "kinetic_energy_and_motion": "Al 96%"}, {"frequency_cm-1": 310, "symmetry": "B2g", "allowed_in": "Raman", "gruneisen_parameter": 1.61, "slope_cm-1_per_GPa": 3.7, "kinetic_energy_and_motion": "Al 96%"}], "bulk_modulus_GPa": 136, "percent_change_of_axes_for_1_percent_of_volume": {"a": 0.32, "b": 0.45, "c": 0.23}}, "ground_state": {"method": "r²SCAN", "program": "dft", "energy_above_hull_meV_per_atom": 5, "magnetic_order": "none"}, "notes_on_the_results": {"notes": ["If it's really a metal, free electrons largely hide the infrared lines.", "A separate calculation of its harmonic spectrum, by frozen waves, found no imaginary mode at its own wavevectors."]}, "run_times": {"this_property": ["r²SCAN relaxation in a fixed cell, 8 runs (12 atoms, 440 k-points): from 15 s (1 step) to 43 s (4 steps) on 16 vCPUs, summing to 3.5 min.", "r²SCAN DFPT Γ-point phonons with their ground state, 3 runs (12 atoms, 440 k-points): 17 to 27 min each on 16 vCPUs (Intel Xeon), summing to 69 min.", "Together these used 19 vCPU-hours."]}}